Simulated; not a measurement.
{"formula": "C12H9EuN2O8", "space_group": "Cc", "property": "magnetic ordering temperature, exchange couplings and magnons", "method": {"name": "r²SCAN+U (U = 5.4 eV on Eu) linear response, with a classical Monte Carlo", "program": "The DFT code and UppASD 6.0.2", "known_error": "Our tests had too few crystals with such spins to give its error."}, "notes": ["These values belong to the calculated collinear order, which may well not be the real one, and another order would have others.", "The spins are turned slightly, with all the electrons free to relax, and the energy is mapped on E = −Σ J e·e over pairs of unit vectors, so a positive J favours parallel spins.", "The response is on a k-mesh of 36 points, with 652 empty bands and a smearing of 0.05 eV.", "The Curie–Weiss temperature is much rougher than an ordering temperature, and can have the wrong sign where couplings compete.", "With the same couplings, quantum spins S would have mean-field and Curie–Weiss temperatures (S + 1)/S times as large as these classical ones.", "The model leaves out the spins' dipolar energy, which matters where they order at a few kelvin.", "With a U the couplings and magnons may still be too strong. Classical spins order too low, which can hide that in the temperature.", "The remaining notes are on the crystal's structure and ground state.", "r²SCAN puts Eu's filled 4f levels too high, which narrows the gap of a compound of divalent Eu or closes it, and its volume can be 5% too small. It also binds trivalent Eu too weakly, by about 0.6 eV for each Eu atom beyond its usual error, in our test against measurement.", "Beside the open 4f shell of trivalent Ce, Eu or Yb, the gap in r²SCAN+rVV10 usually opens at the 4f levels, and was 4 to 8 times too narrow in our tests on five oxides.", "r²SCAN+rVV10 can choose the wrong magnetic order, or give one to a crystal that really has none."], "caution": "Some of these results are doubtful; see the notes after them.", "structure": {"cell": {"a": 17.753, "b": 10.293, "c": 7.255, "beta": 97.44}, "sites": [["N", "4a", 0, 0.0881, 0], ["N", "4a", 0.0279, 0.3178, 0.8656], ["H", "4a", 0.1154, 0.2161, 0.4103], ["H", "4a", 0.1102, 0.41, 0.2327], ["H", "4a", 0.2037, 0.0915, 0.8848], ["H", "4a", 0.2267, 0.4495, 0.8055], ["H", "4a", 0.2379, 0.1386, 0.3291], ["H", "4a", 0.2583, 0.2221, 0.1619], ["H", "4a", 0.2829, 0.1972, 0.7504], ["H", "4a", 0.3374, 0.0799, 0.7346], ["H", "4a", 0.4869, 0.2637, 0.0197], ["Eu", "4a", 0.3942, 0.2406, 0.4573], ["C", "4a", 0.0123, 0.1429, 0.4988], ["C", "4a", 0.0364, 0.4401, 0.8107], ["C", "4a", 0.0685, 0.1031, 0.9428], ["C", "4a", 0.0824, 0.1316, 0.439], ["C", "4a", 0.0879, 0.2384, 0.8972], ["C", "4a", 0.1068, 0.4913, 0.7827], ["C", "4a", 0.1128, 0.0086, 0.4129], ["C", "4a", 0.1628, 0.2858, 0.8826], ["C", "4a", 0.1702, 0.4143, 0.8209], ["C", "4a", 0.3993, 0.4658, 0.1097], ["C", "4a", 0.4662, 0.0192, 0.7775], ["C", "4a", 0.4733, 0.4701, 0.0321], ["O", "4a", 0.1796, 0.0022, 0.3514], ["O", "4a", 0.2237, 0.2149, 0.9262], ["O", "4a", 0.2675, 0.2137, 0.2976], ["O", "4a", 0.3097, 0.1497, 0.6618], ["O", "4a", 0.3609, 0.4307, 0.6064], ["O", "4a", 0.3807, 0.3604, 0.1782], ["O", "4a", 0.4049, 0.0313, 0.3199], ["O", "4a", 0.4701, 0.1303, 0.7089]], "relaxed_in": "r²SCAN+rVV10", "starting_structure": "a measured one from the Crystallography Open Database"}, "values": {"curie_temperature_K": null}, "ground_state": {"method": "r²SCAN+rVV10", "program": "dft", "energy_above_hull_meV_per_atom": 171, "magnetic_order": "ferromagnetic", "kind_of_order_is_decided_in_this_method": false}, "notes_on_the_results": {"notes": ["None of the figures below is given as a value, since its Eu has the moment of the trivalent ion, whose real orbital moment cancels its spin, so that the real crystal may lack the model's spins on Eu.", "In this calculation it is an insulator. Its spins are Eu 6.00 μB, with what they induce around them.", "The chief couplings in meV, each with the first atom's number of such neighbours: Eu–Eu +0.02 (2 at 6.14 Å).", "All of one atom's couplings add up to: Eu +0.05 meV. The model fades them out between 7 and 14 Å, and each sum is of the faded ones, though the chief couplings are given whole.", "Cooled in UppASD, the model ends in another collinear order, under 0.01 meV per spin below this order. That gain is 1.5% of the cooled state's energy. In that state the Eu–Eu pairs at 10.02 Å that are parallel in this order have a mean cosine of −1.00, and the Eu–Eu pairs at 10.26 Å that are parallel in this order have a mean cosine of −1.00.", "In a classical Monte Carlo (UppASD) the cooled state orders at 0.09 K, against 0.21 K in mean field. That state isn't the collinear order that was calculated. In one direction its order has next to no stiffness, since its layers or chains are hardly coupled or since couplings cancel, and a lone layer or chain of such spins never quite orders. So the Monte Carlo's figure is only an estimate: the temperature at which the order spreads across the finite sample that was simulated, or across one of its layers. Whether and where the real crystal orders would depend on its anisotropy and on quantum fluctuations, which are left out. The Curie–Weiss temperature is +0.21 K for these classical spins.", "In our tests this response put near neighbours' couplings up to about 4 meV too far in favour of the order that it started from. With couplings as weak as these, that can decide whether the order is stable, and raise its temperature and its magnons' energies and speeds.", "The remaining notes are on the crystal's structure and ground state.", "Its Eu has a moment of about 6 μB, which marks it as trivalent, or nearly so. The real trivalent ion has no moment in its ground state, since its orbital moment, which is left out here, cancels its spin. r²SCAN+rVV10 also puts its one empty majority-spin 4f level at or just above the Fermi level, which closes any real gap or makes it far too narrow.", "The magnetic order is undecided, since the lowest states are too close to rank with confidence."]}, "run_times": {"this_property": ["r²SCAN+U single point (64 atoms, 24 k-points, spin-polarised, light settings): 36 s on 16 vCPUs (AMD EPYC).", "r²SCAN+U single point with exchange couplings (64 atoms, 36 k-points, spin-polarised): 14 min on 32 vCPUs (Intel Xeon).", "UppASD, classical Heisenberg Monte Carlo temperature scan with the model's ground state (2 spins and 38 couplings per cell, supercells of some thousands of spins): 48 s on 16 vCPUs (AMD EPYC).", "Together these used 7.6 vCPU-hours."]}}